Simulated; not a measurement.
{"formula": "Ti2Ni5Ir", "space_group": "Pbam", "property": "electric field gradients and quadrupole couplings", "method": {"name": "r²SCAN", "program": "our DFT code", "known_error": "These runs use our DFT code's usual PAW data, as the ground state did."}, "notes": ["The gradients are for atoms at rest. Vzz is the tensor's principal value of largest size. A coupling is the size of eQVzz/h, for the isotope's tabulated quadrupole moment Q (Stone, IAEA, INDC(NDS)-0833, 2021). A site's number counts its element's sites in the structure's order.", "Spin–orbit coupling is left out, which can move the gradients at and beside Ir. In our tests it moved some heavy elements' by next to nothing, and Bi's in Bi₂Se₃ by over half.", "The gradients are those of the magnetic state, whose order, uneven filling of the orbitals or slight distortion can give a site a gradient or an asymmetry that the structure's symmetry forbids. Where it makes a site's atoms differ, the largest is given. An NQR line leaves out the hyperfine field of that order, which would split it."], "caution": "Some of these results are doubtful; see the notes after them.", "values": {"sites": {"Ti": {"Vzz_1e21_V_per_m2": 0.79, "asymmetry": 0.2, "isotope": "49Ti", "quadrupole_coupling_size_MHz": 4.74, "highest_NQR_line_MHz": 1.01}, "Ni1": {"Vzz_1e21_V_per_m2": -2.08, "asymmetry": 0.53, "isotope": "61Ni", "quadrupole_coupling_size_MHz": 8.14, "highest_NQR_line_MHz": 4.26}, "Ni2": {"Vzz_1e21_V_per_m2": -1.92, "asymmetry": 0.35, "isotope": "61Ni", "quadrupole_coupling_size_MHz": 7.51, "highest_NQR_line_MHz": 3.83}, "Ni3": {"Vzz_1e21_V_per_m2": -1.77, "asymmetry": 0.09, "isotope": "61Ni", "quadrupole_coupling_size_MHz": 6.95, "highest_NQR_line_MHz": 3.48}, "Ir": {"Vzz_1e21_V_per_m2": -15.6, "asymmetry": 0.31, "Vzz_axis": "at 87° to its shortest bond (to Ti)", "isotope": "191Ir", "quadrupole_coupling_size_MHz": 309, "highest_NQR_line_MHz": 157}}}, "structure": {"cell": {"a": 5.153, "b": 10.286, "c": 3.604}, "sites": [["Ti", "4g", 0.2499, 0.3734, 0], ["Ni", "2b", 0, 0, 0.5], ["Ni", "4g", 0.2412, 0.1286, 0], ["Ni", "4h", 0.0077, 0.752, 0.5], ["Ir", "2d", 0, 0.5, 0.5]], "relaxed_in": "r²SCAN", "starting_structure": "a calculated one from the Alexandria database"}, "ground_state": {"method": "r²SCAN", "program": "our DFT code", "energy_above_hull_meV_per_atom": 6, "magnetic_order": "ferromagnetic", "kind_of_order_is_decided_in_this_method": false}, "notes_on_the_results": {"notes": ["By Löwdin's projections in our DFT code, Ir's d orbitals hold 8.10 electrons, and dxy + dx²−y² − (dxz + dyz)/2 − dz² is −0.01, with z along the axis of Vzz. These counts move charge from anions to cations, so they compare only between sites with like neighbours, and to about 0.03 electron. A positive imbalance makes Vzz more positive, but uneven p orbitals, which aren't counted, often outweigh it.", "The gradient at Ir is less sure than the known error says.", "The gradient at Ni1, Ni2 and Ni3 is less sure than the known error says. In our repeats of gradients over 0.3 × 10²¹ V/m² that passed our other checks, our DFT code's and VASP's sizes differed by over a quarter at 17 of 48 sites of Ni, against 4% of the sites of most other elements.", "At Ti, Ni1, Ni2 and Ni3, a coarser mesh of k-points may change the gradient by up to a quarter, or by 0.04 × 10²¹ V/m² where it is small.", "The remaining notes are on the crystal's structure and ground state.", "The magnetic order is undecided, since no order with opposed spins was tried. DFT often gives a metal weak moments that the real one lacks, so this one's may not be real."]}, "run_times": {"this_property": ["Our DFT code, r²SCAN single point with electric field gradients (16 atoms, 936 k-points, spin-polarised): 3.5 min on 16 vCPUs (Intel Xeon).", "Our DFT code, r²SCAN single point with electric field gradients on a coarser k-mesh as a check (16 atoms, 448 k-points, spin-polarised): 49 s on 16 vCPUs (Intel Xeon).", "Our DFT code, r²SCAN single point (16 atoms, 448 k-points, spin-polarised): 1.7 min on 16 vCPUs (AMD EPYC).", "Together these used 97 vCPU-minutes."]}}